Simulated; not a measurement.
{"formula": "Ti2MnB2", "space_group": "Immm", "property": "magnetic ground state among collinear orders", "method": {"name": "r²SCAN", "program": "dft", "known_error": "On metals of V to Ni other than oxides and halides in our tests, it told rightly whether a magnet has a net moment or is an antiferromagnet in 82 of 96, made strong magnets' net moments 14% too large on average, and gave moments to 13 of 22 that have no magnetic order. Its competing phases and elements may have used any of our builds. Put on one zero, their energies agreed within 0.13 meV per atom in nine of ten, but about one magnetic run in fifty ended in another state."}, "caution": "Some of these results are doubtful; see the notes after them.", "values": {"magnetic_order": "none", "kind_of_order_is_decided_in_this_method": true, "net_moment_μB_per_formula_unit": 0.0}, "structure": {"cell": {"a": 3.024, "b": 4.769, "c": 7.204}, "sites": [["Ti", "4i", 0, 0, 0.2796], ["Mn", "2b", 0, 0.5, 0.5], ["B", "4g", 0, 0.3158, 0]], "relaxed_in": "r²SCAN", "starting_structure": "a calculated one from the Alexandria database"}, "ground_state": {"method": "r²SCAN", "program": "dft", "energy_above_hull_meV_per_atom": 79}, "notes_on_the_results": {"notes": ["The crystal lies 79 meV per atom above another structure of this formula, one built by analogy with a form of Ti₂ReB₂, in space group P4/mbm.", "This is the lowest state found from 12 collinear starts. With the two compared states relaxed and with the full k-points, the best magnetic state is antiferromagnetic, with moments of up to 1.8 μB, and lies 19.3 meV per Mn higher."]}}